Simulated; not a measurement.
{"material": "amorphous Si₆₈Al₂₃Ca₉ oxide", "family": "silicate glasses and oxynitrides", "design": {"base": "Si", "second": "Al", "second_percent": 23, "third": "Ca", "third_percent": 9, "fourth": null, "fourth_percent": 0, "nitrogen": 0}, "nominal_atomic_percent": {"Al": 8.23, "Ca": 3.22, "O": 64.22, "Si": 24.33}, "method": "One cell of this glass, which learned potentials quenched from the melt and DFT then relaxed. One cell's values scatter about the glass's. Springs kept the hot anions from pairing. So fast a quench leaves more disorder than a real glass has, and the composition may really crystallise or unmix. VASP then calculated the cells in r²SCAN+rVV10 at one k-point, without spin. A cell counts as relaxed if no force is over 0.15 eV/Å. A learned potential proposes how the ions follow a strain or a field, and directions in which it slides are pinned. That can leave one cell's modulus a fifth too high. The moduli are Voigt's averages, an upper bound. Neighbours are counted within 1.32 times the cation's usual distance to its three nearest anions, and their means are over the cations. The mean bond length averages each kind of bond's median. The formation energy is from the elements' crystals and molecules, whose runs had their own cutoff and k-meshes, with no correction. The electrons' responses are plain r²SCAN's. The spectrum is of independent electrons on a finer mesh, with the empty bands raised by HSE06's shift. Tauc's line is fitted where α is 30,000 to 200,000 per cm, and no gap is given where it ends well below the cells' lowest transitions. The index is at 633 nm, from ε∞ in a finite field, with that spectrum's dispersion.", "check_against_measurements": {"summary": "Against measurements on dense films and bulk glasses of oxides and oxynitrides, this method's mean error, and its root-mean-square error in a change, were: density 1% low and 5% (45 cases); Young's modulus 18% low and 21% (29 cases); index 1% high and 3% (34 cases); dielectric constant κ 3% low and 37% (76 cases); Tauc gap 13% low and 23% (31 cases, and 1 with no value). Over amorphous materials of all sorts, they were 1% high and 2% for 50 bond lengths, and 1% high and 13% for 53 coordination numbers. No formation energy or thermal conductivity was compared.", "properties": {"density": {"bar": "met", "least_change_taken_as_resolved": "12%"}, "Young's modulus": {"bar": "missed, with an error in a change of 21% (23% among films), against a bar of 11% and 64% for predicting no change", "least_change_taken_as_resolved": "26%"}, "refractive index": {"bar": "missed, with an error in a change of 4.1% among films, against a bar of 3.5% and 19% for predicting no change", "least_change_taken_as_resolved": "7%"}, "dielectric constant κ": {"bar": "missed, with an error in a change of 37% (45% among films), against a bar of 15% and 90% for predicting no change", "least_change_taken_as_resolved": "45%"}, "Tauc gap": {"bar": "missed, with an error in a change of 23%, against a bar of 9% and 39% for predicting no change", "least_change_taken_as_resolved": "26%"}, "mean bond length": {"bar": "missed, with an error in a change of 2.7% among films, against a bar of 2% and 22% for predicting no change", "least_change_taken_as_resolved": "4%"}, "mean coordination number": {"bar": "missed, with an error in a change of 13% (15% among films), against a bar of 10% and 69% for predicting no change", "least_change_taken_as_resolved": "17%"}}}, "atoms_in_the_cell": {"Al": 8, "Ca": 3, "O": 63, "Si": 24}, "density_g_per_cm3": 2.448, "youngs_modulus_gpa": 51.028, "mean_coordination": 4.086, "mean_bond_length_angstrom": 1.739, "formation_energy_ev_per_atom": -3.032, "static_dielectric_constant": 5.12, "refractive_index": 1.525, "tauc_gap_ev": 6.78, "bulk_modulus_gpa": 36.865, "shear_modulus_gpa": 20.101, "electronic_dielectric_constant": 2.298, "hse06_gap_between_levels_at_gamma_ev": 5.568, "failures": [], "structure_from_the_learned_potential": {"cubic_cell_side_angstrom": 11.154, "positions_angstrom": {"Al": [[3.336, 1.27, 4.378], [9.432, 6.647, 4.92], [0.414, 1.066, 9.216], [3.921, 9.748, 7.258], [1.079, 11.016, 6.281], [0.364, 6.688, 7.172], [1.389, 2.995, 2.313], [2.818, 5.72, 1.257]], "Ca": [[8.078, 5.388, 8.489], [4.726, 6.633, 9.306], [9.295, 2.353, 0.087]], "O": [[2.678, 3.845, 9.528], [2.569, 6.535, 10.822], [4.504, 2.244, 5.153], [5.861, 3.584, 3.388], [0.674, 1.28, 7.447], [4.29, 6.05, 5.646], [8.561, 4.33, 10.463], [1.821, 6.805, 6.256], [9.502, 9.587, 8.141], [6.971, 4.709, 1.406], [2.134, 3.486, 6.939], [5.13, 10.87, 7.618], [3.472, 8.329, 4.766], [1.353, 10.74, 1.253], [9.862, 8.324, 2.092], [11.042, 6.503, 4.337], [2.92, 2.068, 2.757], [4.345, 4.674, 7.847], [3.982, 8.022, 7.356], [1.542, 11.03, 9.748], [6.455, 2.062, 7.892], [9.782, 10.877, 1.167], [4.728, 0.435, 1.848], [0.909, 7.225, 8.737], [5.382, 0.827, 9.984], [8.113, 9.919, 3.224], [10.858, 10.103, 5.959], [6.116, 4.208, 5.909], [7.182, 2.041, 5.321], [9.885, 0.736, 9.472], [10.037, 7.607, 6.46], [0.467, 5.106, 10.219], [1.714, 1.347, 5.255], [0.915, 4.159, 3.453], [8.073, 7.47, 4.253], [10.558, 5.182, 7.397], [4.887, 2.98, 1.071], [8.269, 9.482, 5.829], [3.536, 9.957, 0.098], [2.387, 10.239, 6.915], [7.546, 10.668, 9.466], [6.563, 5.968, 10.209], [6.156, 10.0, 0.386], [6.276, 6.287, 7.518], [5.965, 9.178, 4.594], [10.893, 3.106, 5.781], [4.547, 9.054, 2.39], [0.481, 2.514, 10.207], [1.846, 6.408, 2.482], [10.518, 5.718, 1.95], [7.492, 1.261, 0.372], [8.545, 0.684, 7.233], [10.798, 10.578, 3.266], [1.949, 3.986, 0.889], [3.834, 10.793, 4.32], [0.125, 1.849, 1.902], [8.963, 5.032, 5.343], [2.908, 1.391, 0.23], [8.585, 6.687, 0.508], [8.68, 3.31, 7.231], [4.424, 5.376, 1.774], [3.881, 1.99, 8.159], [0.005, 7.46, 0.046]], "Si": [[9.523, 9.841, 2.459], [5.327, 5.361, 6.662], [10.025, 7.029, 1.131], [8.851, 10.996, 8.609], [3.293, 3.476, 8.093], [2.315, 11.025, 11.131], [1.377, 3.814, 10.479], [7.711, 2.012, 6.867], [3.938, 1.761, 1.416], [9.814, 4.172, 6.371], [0.543, 5.709, 3.119], [3.303, 7.289, 6.001], [5.899, 2.988, 4.877], [7.567, 8.974, 4.456], [5.231, 1.115, 8.405], [1.011, 6.657, 10.217], [0.032, 0.239, 1.896], [6.722, 0.175, 10.716], [1.078, 2.448, 6.339], [9.681, 9.228, 6.57], [7.646, 5.401, 0.101], [5.534, 4.223, 1.932], [4.763, 10.095, 1.178], [4.458, 9.349, 3.994]]}}, "structure_relaxed_by_dft": {"cubic_cell_side_angstrom": 11.104, "positions_angstrom": {"Al": [[3.306, 1.264, 4.341], [9.358, 6.622, 4.895], [0.41, 1.08, 9.176], [3.898, 9.669, 7.216], [1.062, 10.956, 6.23], [0.346, 6.638, 7.129], [1.409, 3.03, 2.316], [2.825, 5.742, 1.257]], "Ca": [[8.076, 5.333, 8.452], [4.742, 6.617, 9.237], [9.257, 2.321, 0.156]], "O": [[2.667, 3.881, 9.471], [2.563, 6.543, 10.77], [4.482, 2.201, 5.146], [5.84, 3.511, 3.356], [0.662, 1.265, 7.407], [4.307, 6.003, 5.569], [8.551, 4.291, 10.426], [1.818, 6.676, 6.225], [9.488, 9.536, 8.145], [6.973, 4.695, 1.427], [2.11, 3.472, 6.893], [5.096, 10.784, 7.619], [3.422, 8.269, 4.74], [1.361, 10.697, 1.265], [9.798, 8.321, 2.096], [10.976, 6.526, 4.324], [2.93, 2.089, 2.731], [4.344, 4.649, 7.78], [3.952, 7.945, 7.314], [1.512, 10.967, 9.697], [6.419, 2.026, 7.858], [9.74, 10.877, 1.191], [4.709, 0.427, 1.815], [0.888, 7.227, 8.675], [5.354, 0.824, 9.969], [8.066, 9.919, 3.256], [10.793, 10.032, 5.928], [6.121, 4.153, 5.87], [7.16, 1.971, 5.283], [9.841, 0.75, 9.467], [9.957, 7.548, 6.455], [0.454, 5.128, 10.173], [1.689, 1.333, 5.202], [0.945, 4.189, 3.469], [8.001, 7.451, 4.236], [10.497, 5.131, 7.346], [4.879, 2.981, 1.025], [8.192, 9.425, 5.858], [3.52, 9.895, 0.074], [2.383, 10.187, 6.851], [7.511, 10.619, 9.439], [6.535, 5.904, 10.164], [6.142, 9.921, 0.39], [6.291, 6.251, 7.459], [5.895, 9.171, 4.598], [10.815, 3.055, 5.717], [4.522, 8.977, 2.368], [0.489, 2.528, 10.16], [1.863, 6.439, 2.485], [10.499, 5.727, 1.935], [7.45, 1.247, 0.423], [8.53, 0.664, 7.215], [10.758, 10.556, 3.291], [1.949, 4.01, 0.886], [3.743, 10.731, 4.237], [0.157, 1.872, 1.922], [8.916, 4.987, 5.264], [2.894, 1.39, 0.202], [8.559, 6.673, 0.486], [8.623, 3.282, 7.183], [4.418, 5.361, 1.789], [3.846, 1.972, 8.133], [0.01, 7.493, 0.04]], "Si": [[9.471, 9.837, 2.48], [5.339, 5.324, 6.602], [9.987, 7.04, 1.123], [8.827, 10.945, 8.602], [3.277, 3.467, 8.043], [2.302, 10.97, 11.071], [1.371, 3.838, 10.429], [7.674, 1.971, 6.834], [3.93, 1.762, 1.382], [9.751, 4.132, 6.307], [0.561, 5.737, 3.121], [3.282, 7.204, 5.953], [5.882, 2.928, 4.849], [7.496, 8.955, 4.466], [5.192, 1.093, 8.387], [1.01, 6.678, 10.163], [0.054, 0.261, 1.92], [6.693, 0.166, 10.694], [1.058, 2.431, 6.291], [9.621, 9.171, 6.57], [7.634, 5.37, 0.106], [5.526, 4.202, 1.921], [4.739, 10.026, 1.165], [4.396, 9.294, 3.964]]}}, "run_times": ["melt and quench on the learned potential PET-MAD-S 1.6 (with VASP's single points, to correct its pressure), 6 runs (98 to 100 atoms): 5,400 to 10,472 s each on 4 vCPUs (AMD EPYC, Intel Xeon).", "r²SCAN+rVV10 relaxation in VASP, 6 runs (98 to 100 atoms): 265 to 1,261 s each on 16 vCPUs (AMD EPYC).", "r²SCAN response to a field in VASP, 4 runs (98 to 100 atoms): 723 to 1,769 s each on 16 vCPUs (AMD EPYC, Intel Xeon).", "r²SCAN+rVV10 force constants in VASP, 4 runs (98 to 100 atoms): 626 to 726 s each on 16 vCPUs (AMD EPYC, Intel Xeon).", "r²SCAN+rVV10 elastic constants in VASP, 6 runs (98 to 100 atoms): 734 to 1,956 s each on 16 vCPUs (AMD EPYC, Intel Xeon).", "HSE06 levels in VASP, 4 runs (98 to 100 atoms): 108 to 182 s each on 16 vCPUs (AMD EPYC, Intel Xeon).", "r²SCAN optical spectrum in VASP, 4 runs (98 to 100 atoms): 353 to 543 s each on 16 vCPUs (AMD EPYC, Intel Xeon).", "r²SCAN response to a field in VASP (again, by damped steps, as the Born charges had missed their sum rule), 2 runs (98 atoms): 1,464 to 1,921 s each on 16 vCPUs (Intel Xeon)."]}